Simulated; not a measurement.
{"formula": "K4Pu3SbS8", "space_group": "R-3m", "property": "electric field gradients and quadrupole couplings", "method": {"name": "r²SCAN+rVV10", "program": "dft", "known_error": "In our tests on 74 crystals, none a known magnet or with a U, 83 quadrupole couplings lay typically 10% from the measured ones, but small ones can be far off, and in four salts with nearly degenerate d orbitals Fe's Mössbauer splittings were mostly 1.6 to 3 times too large."}, "notes": ["The gradients are for atoms at rest. Vzz is the tensor's principal value of largest size. A coupling is the size of eQVzz/h, for the isotope's tabulated quadrupole moment Q (Stone, IAEA, INDC(NDS)-0833, 2021). A site's number counts its element's sites in the structure's order.", "Spin–orbit coupling is left out, which can move the gradients at and beside Pu and Sb. In our tests it moved some heavy elements' by next to nothing, and Bi's in Bi₂Se₃ by over half.", "The gradients are those of the magnetic state, whose order, uneven filling of the orbitals or slight distortion can give a site a gradient or an asymmetry that the structure's symmetry forbids. Where it makes a site's atoms differ, the largest is given. An NQR line leaves out the hyperfine field of that order, which would split it.", "The remaining notes are on the crystal's structure and ground state.", "A partly filled 5f shell has several states in r²SCAN, and a calculation can end in one that is up to 0.1 eV per atom above the lowest, with another gap and another ranking of the magnetic orders.", "r²SCAN puts the filled 5f levels of plutonium too high and the empty ones too low, so the real gap may be much wider than r²SCAN's.", "With spin–orbit coupling a gap in r²SCAN+rVV10 is usually too narrow, so it needn't be nearer the real one than the gap without.", "r²SCAN+rVV10 can choose the wrong magnetic order, or give one to a crystal that really has none."], "caution": "The crystal's structure or ground state is in some doubt; see the notes after the results.", "values": {"sites": {"K1": {"Vzz_1e21_V_per_m2": -1.37, "asymmetry": 0.0, "isotope": "39K", "quadrupole_coupling_size_MHz": 2.0, "highest_NQR_line_MHz": 1.0}, "K2": {"Vzz_1e21_V_per_m2": -1.6, "asymmetry": 0.14, "isotope": "39K", "quadrupole_coupling_size_MHz": 2.33, "highest_NQR_line_MHz": 1.17}, "Pu": {"Vzz_1e21_V_per_m2": null}, "Sb": {"Vzz_1e21_V_per_m2": -3.97, "asymmetry": 0.0, "Vzz_axis": "along c", "isotope": "121Sb", "quadrupole_coupling_size_MHz": 52.2, "highest_NQR_line_MHz": 15.7}, "S1": {"Vzz_1e21_V_per_m2": 0.56, "asymmetry": 0.0, "isotope": "33S", "quadrupole_coupling_size_MHz": 0.946, "highest_NQR_line_MHz": 0.473}, "S2": {"Vzz_1e21_V_per_m2": 6.77, "asymmetry": 0.0, "isotope": "33S", "quadrupole_coupling_size_MHz": 11.4, "highest_NQR_line_MHz": 5.68}}}, "structure": {"cell": {"a": 8.238, "c": 21.654}, "sites": [["K", "3a", 0, 0, 0], ["K", "9e", 0.5, 0, 0], ["Pu", "9d", 0.5, 0, 0.5], ["Sb", "3b", 0, 0, 0.5], ["S", "6c", 0, 0, 0.2358], ["S", "18h", 0.1678, 0.8322, 0.0982]], "relaxed_in": "r²SCAN+rVV10", "starting_structure": "a calculated one from the Alexandria database"}, "ground_state": {"method": "r²SCAN+rVV10", "program": "dft", "energy_above_hull_meV_per_atom": 6, "magnetic_order": "ferromagnetic", "kind_of_order_is_decided_in_this_method": false}, "notes_on_the_results": {"notes": ["In 10²¹ V/m², Vzz comes out as +12.4 (asymmetry 0.36) at Pu. That isn't given as a value, since the f shell may be partly filled, and this calculation can't be relied on for which of its orbitals are filled.", "By Löwdin's projections, Sb's p orbital along the axis of Vzz holds 0.77 electrons, and the two across it 0.70 each on average. These counts move charge from anions to cations, so they compare only between sites with like neighbours, and to about 0.03 electron. In our tests an imbalance of under 0.2 electron followed the gradient poorly.", "The remaining notes are on the crystal's structure and ground state.", "The ground state's moments on plutonium are the spins alone, without the orbital moments that spin–orbit coupling brings. The real moments on plutonium, and their order, may be quite different, or they may vanish.", "The magnetic order is undecided, since the lowest states are too close to rank with confidence."]}, "run_times": {"this_property": ["r²SCAN+rVV10 single point with electric field gradients (16 atoms, 98 k-points, spin-polarised): 48 s on 16 vCPUs (Intel Xeon).", "r²SCAN+rVV10 single point (16 atoms, 98 k-points, spin-polarised): 25 s on 16 vCPUs (AMD EPYC).", "Together these used 19 vCPU-minutes."]}}